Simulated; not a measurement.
{"formula": "MnSn3", "space_group": "P-1", "property": "relaxed structure and formation energy", "method": {"name": "r²SCAN", "program": "dft", "known_error": "On magnetic metals in our tests, it missed measured formation enthalpies by 0.08 eV per atom and volumes by 2% on average. Its competing phases and elements may have used any of our builds. Put on one zero, their energies agreed within 0.13 meV per atom in nine of ten, but about one magnetic run in fifty ended in another state."}, "notes": ["DFT took every step of the relaxation. No distortion of lower symmetry was looked for, except any that an order of spins or orbitals brings, so the crystal may be unstable against one.", "The values with spin–orbit coupling rest on a further run, with no atom moved and the spins started along c. All the others leave it out.", "The hull is built from a list of measured and predicted phases of these elements, in the same method. Most of those were relaxed by a learned potential and then loosely by DFT, which in a few left the potential's cell as it was.", "In our tests the cohesive energies of 22 transition metals missed by 0.4 eV per atom on average, and a compound carries its elements' errors in proportion.", "The states at the Fermi level are averaged over about 0.1 eV.", "A label such as Sn1 counts that element's sites, in the structure's order.", "r²SCAN puts grey tin, the reference for Sn, about 0.1 eV per atom too far below white tin, the metal (against the real difference in Mehl et al., arXiv:2010.07168). So a metal's formation energy can be about 0.1 eV too high for each Sn atom, as our fit to measured intermetallics also finds, with a wide scatter. That changes its energy above the hull only where elemental Sn is a competing phase.", "r²SCAN can give a metal moments that are too large, or that the real one lacks, and can choose the wrong order."], "caution": "Some of these results are doubtful; see the notes after them.", "structure": {"cell": {"a": 5.537, "b": 5.523, "c": 7.1, "alpha": 91.38, "beta": 69.17, "gamma": 74.23}, "sites": [["Mn", "2i", 0.0305, 0.1115, 0.1685], ["Sn", "2i", 0.0783, 0.3573, 0.7905], ["Sn", "2i", 0.2905, 0.7795, 0.4115], ["Sn", "2i", 0.5016, 0.8003, 0.8164]], "relaxed_in": "r²SCAN", "before_relaxation": {"source": "a calculated one from the Alexandria database", "space_group": "P-1", "cell": {"a": 5.312, "b": 5.371, "c": 7.01, "alpha": 86.76, "beta": 71.22, "gamma": 76.74}, "sites": [["Mn", "2i", 0.0238, 0.1069, 0.1628], ["Sn", "2i", 0.1052, 0.3643, 0.7818], ["Sn", "2i", 0.2721, 0.8012, 0.4314], ["Sn", "2i", 0.4865, 0.7784, 0.8675]]}}, "values": {"formation_energy_eV_per_atom": 0.102, "energy_above_hull_meV_per_atom": 127, "cohesive_energy_eV_per_atom": 3.15, "band_gap_eV": 0.0, "states_at_fermi_level_per_eV_per_atom": 0.48, "unenhanced_sommerfeld_coefficient_mJ_per_K2_per_mol_of_atoms": 1.14, "density_g_per_cm3": 7.05, "volume_Å3_per_atom": 24.19, "magnetic_order": "antiferromagnetic", "kind_of_order_is_decided_in_this_method": false, "net_moment_μB_per_formula_unit": 0.0, "formation_energy_with_spin_orbit_eV_per_atom": 0.104, "band_gap_with_spin_orbit_eV": 0.0, "states_at_fermi_level_with_spin_orbit_per_eV_per_atom": 0.48, "dimensions_of_bonding": 3, "is_polar": false, "nearest_neighbours_Å": {"Mn–Sn": 2.8}, "neighbours": {"Mn": "8 Sn at 2.80 to 3.00 Å and 1 Mn at 2.83 Å", "Sn1": "3 Mn (1 at 2.81, 1 at 2.82 and 1 at 3.00 Å) and 5 Sn at 3.05 to 3.40 Å", "Sn2": "2 Mn at 2.82 and 2.98 Å and 6 Sn at 3.10 to 3.48 Å", "Sn3": "3 Mn (1 at 2.80, 1 at 2.81 and 1 at 2.95 Å) and 6 Sn at 3.10 to 3.48 Å"}, "lowest_mixture_of_other_formulas": [{"formula": "Sn", "share_of_atoms": 0.583}, {"formula": "Mn3Sn2", "space_group": "Pnma", "share_of_atoms": 0.417, "formation_energy_eV_per_atom": -0.062, "structure_is_from": "the Materials Project"}], "energy_above_that_mixture_meV_per_atom": 127, "lower_form_from_a_second_start": {"space_group": "C2/m", "cell": {"a": 9.095, "b": 6.486, "c": 7.052, "beta": 108.8}, "sites": [["Mn", "4i", 0.0671, 0, 0.3247], ["Sn", "4g", 0, 0.2776, 0], ["Sn", "8j", 0.1731, 0.2646, 0.6736]]}}, "notes_on_the_results": {"notes": ["Started from a learned potential's guess instead, DFT relaxes the crystal into another form, with space group C2/m and 24.61 Å³ per atom, which is 58 meV per atom lower. That form is antiferromagnetic, with moments of up to 3.74 μB within atomic spheres.", "Neighbours in that form: Mn has 8 Sn at 2.78 to 2.90 Å and 1 Mn at 3.09 Å. Sn1 has 2 Mn at 2.82 Å and 5 Sn (1 at 2.89, 2 at 3.13 and 2 at 3.18 Å). Sn2 has 3 Mn (1 at 2.78, 1 at 2.81 and 1 at 2.90 Å) and 6 Sn at 3.05 to 3.43 Å.", "The other values and the later notes are of the crystal, and not of that form.", "The formation energy is relative to antiferromagnetic δ-Mn (lower in r²SCAN than its usual form) and grey Sn.", "Another structure of this formula, one built by analogy with a form of CoSn₃, in space group Cmce, lies 53 meV per atom below the crystal. That structure has a formation energy of 0.049 eV per atom and 24.0 Å³ per atom, and is listed with 16 atoms in its primitive cell. On its own mesh of k-points, that structure's gap is zero in r²SCAN.", "The magnetic order is undecided, since the lowest states are too close to rank with confidence."]}, "run_times": {"relaxation_and_ground_state": ["The learned potential PET-OMat, first guess at the structure, which DFT may not use (8 atoms): 13 s on 4 vCPUs (AMD EPYC).", "r²SCAN single point, 7 runs (spin-polarised): from 3 s (16 atoms, 140 k-points, light settings) to 4 s (8 atoms, 60 k-points) on one H100 GPU, summing to 22 s.", "r²SCAN single point, 5 runs (spin-polarised): from 5 s (8 atoms, 60 k-points) to 77 s (16 atoms, 243 k-points) on 16 vCPUs, summing to 2.9 min.", "r²SCAN single point, 33 runs (spin-polarised): from 17 s (8 atoms, 252 k-points, light settings) to 3.2 min (16 atoms, 120 k-points, light settings) on 4 vCPUs, summing to 32 min.", "r²SCAN relaxation, 4 runs (spin-polarised): from 5 s (16 atoms, 112 k-points, 6 steps) to 6 s (8 atoms, 480 k-points, 6 steps) on one H100 GPU, summing to 21 s.", "r²SCAN relaxation, 8 runs (spin-polarised): from 12 s (8 atoms, 100 k-points, 6 steps) to 85 s (16 atoms, 256 k-points, 4 steps) on 16 vCPUs, summing to 7.7 min.", "r²SCAN relaxation (8 atoms, 80 k-points, spin-polarised, 4 steps): 26 s on 4 vCPUs (AMD EPYC).", "r²SCAN single point with band energies (16 atoms, 243 k-points, bands at 292 k-points, spin-polarised): 2.2 min on 16 vCPUs (Intel Xeon).", "r²SCAN single point with density of states (16 atoms, 60 k-points, 480-point k-mesh for the density of states, spin-polarised): 4 s on one H100 GPU.", "r²SCAN+SOC single point with density of states (16 atoms, 60 k-points, 480-point k-mesh for the density of states): 17 min on 16 vCPUs (AMD EPYC).", "Together these used 10 vCPU-hours and 47 s of an H100."]}}